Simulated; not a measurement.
{"formula": "NbPOCl8", "space_group": "Pnma", "property": "orbital make-up of the electronic states", "method": {"name": "r²SCAN+rVV10, with Löwdin's projections of the states", "program": "our DFT code", "known_error": "In our tests on 61 crystals, our DFT code and VASP agreed within 0.05 eV on a centre and 1 point on a share nine times in ten, but another choice of orbitals often changes a share by 10 to 60% of itself, and typically moves a centre by 0.1 eV, or by 0.3 for an early metal's d and 0.7 for a metal's p."}, "notes": ["Our DFT code projects the states on free atoms' orbitals, made orthogonal by Löwdin's method, and our own script averages over energy, so counts and shares are approximate.", "A shell's centre is the mean energy of the middle 80% of its filled states, over all its element's atoms, and its marks are the means around their 10% and 90% points. Its count includes its share of the bonds, so a formally empty shell has one too.", "What a shell has below the lowest energy that is counted, as in the 2s bands of N, O and F, is left out, so its count can be short.", "Energies are from the valence-band top, and states are counted down to −12 eV. A shell may have gaps between its marks, so its centre is a mean and needn't be a level. Weight in a distant band can pull a mark far out, and the centre too.", "The shares of the highest filled and the lowest empty state are means over any states that are degenerate with them. Those within 0.3 eV can differ, since a flatter band nearby can outweigh that state.", "The rest of the states lies in shells that aren't named, such as most elements' outer s, or in no orbital, as between the atoms. Most metals' empty p shells aren't projected on, so their neighbours' counts and shares take in part of that weight.", "The remaining notes are on the crystal's structure and ground state.", "In a crystal of molecules, the gap in r²SCAN+rVV10 was typically 35 to 45% narrower than by G₀W₀ in our tests."], "structure": {"cell": {"a": 16.064, "b": 8.018, "c": 8.75}, "sites": [["Nb", "4c", 0.1447, 0.25, 0.0899], ["P", "4c", 0.0758, 0.25, 0.7114], ["O", "4c", 0.0714, 0.25, 0.8807], ["Cl", "4c", 0.019, 0.25, 0.2227], ["Cl", "4c", 0.228, 0.25, 0.3005], ["Cl", "4c", 0.2619, 0.25, 0.9216], ["Cl", "4c", 0.4629, 0.25, 0.8753], ["Cl", "8d", 0.1339, 0.0536, 0.628], ["Cl", "8d", 0.1365, 0.5382, 0.0619]], "relaxed_in": "r²SCAN+rVV10", "starting_structure": "a calculated one from the Materials Project"}, "values": {"filled_shells": {"Nb 4d": {"electrons_per_atom": 2.9, "centre_eV": -2.87, "lower_mark_eV": -4.2, "upper_mark_eV": -1.9}, "P 3p": {"electrons_per_atom": 1.4, "centre_eV": -6.04, "lower_mark_eV": -6.4, "upper_mark_eV": -4.3}, "O 2p": {"electrons_per_atom": 4.9, "centre_eV": -3.83, "lower_mark_eV": -6.9, "upper_mark_eV": -1.3}, "Cl 3p": {"electrons_per_atom": 5.2, "centre_eV": -1.94, "lower_mark_eV": -4.3, "upper_mark_eV": -0.4}}, "shares_within_0.3_eV_of_the_valence_band_top_percent": {"Cl 3p": 99}, "shares_within_0.3_eV_of_the_conduction_band_bottom_percent": {"Nb 4d": 66, "Cl 3p": 29, "O 2p": 1, "P 3p": 1, "the rest": 4}, "shares_of_the_highest_filled_state_percent": {"Cl 3p": 100}, "shares_of_the_lowest_empty_state_percent": {"Nb 4d": 66, "Cl 3p": 26, "O 2p": 1, "P 3p": 1, "the rest": 5}}, "ground_state": {"method": "r²SCAN+rVV10", "program": "our DFT code", "energy_above_hull_meV_per_atom": 0, "magnetic_order": "none"}, "run_times": {"this_property": ["Our DFT code, r²SCAN+rVV10 single point with density of states (44 atoms, 3×3×3 k-mesh, 196-point k-mesh for the density of states): 4.7 min on 16 vCPUs (Intel Xeon)."]}}